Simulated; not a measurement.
{"formula": "NaDyNiWO6", "space_group": "P2_1", "property": "refractive index and optical absorption", "method": {"name": "r²SCAN+U by independent particles, moved to HSE06's gap, without excitons, local fields, phonons or spin–orbit coupling", "program": "our DFT code", "known_error": "We have no test on magnets or with 4f electrons held in the core, and in our tests on 54 other crystals with direct gaps over 1.2 eV, it missed the refractive index measured below the gap by 3% on average."}, "notes": ["Spin–orbit coupling, which is left out, narrows the band gap by an estimated 0.15 eV, and may move the onsets by as much.", "The onsets share the error of HSE06's gap. In our tests on 44 magnetic insulators of 3d metals, HSE06 missed the measured gap, mostly an edge of absorption, by 0.7 eV on average, and was usually too wide.", "The remaining notes are on the crystal's structure and ground state.", "Dy is calculated as trivalent, with its 4f electrons held in the core, so their moment and levels are left out. Its PAW file is pslibrary's, regenerated with an added f projector that was set by agreement with VASP.", "In our tests on oxides of divalent Mn or Ni, the gap in r²SCAN with a U was mostly too narrow, by up to 1.8 eV.", "With spin–orbit coupling a gap in r²SCAN+U is usually too narrow, so it needn't be nearer the real one than the gap without.", "The ground state's values with spin–orbit coupling are our DFT code's without it, plus the changes that VASP finds in r²SCAN+U, since our DFT code can't add it with our PAW files that hold 4f electrons in the core.", "r²SCAN+U can choose the wrong magnetic order, or give one to a crystal that really has none."], "caution": "The crystal's structure or ground state is in some doubt; see the notes after the results.", "structure": {"cell": {"a": 5.314, "b": 5.496, "c": 7.741, "beta": 90.12}, "sites": [["Na", "2a", 0.2459, 0, 0.0015], ["Dy", "2a", 0.2653, 0.1027, 0.5007], ["Ni", "2a", 0.25, 0.5434, 0.7502], ["W", "2a", 0.2395, 0.5385, 0.2342], ["O", "2a", 0.0544, 0.2189, 0.7792], ["O", "2a", 0.0746, 0.2384, 0.2166], ["O", "2a", 0.1454, 0.5049, 0.4953], ["O", "2a", 0.3293, 0.568, 0.0092], ["O", "2a", 0.4401, 0.8175, 0.3139], ["O", "2a", 0.466, 0.8428, 0.687]], "relaxed_in": "r²SCAN+U (U = 2.4 eV on Ni and 3 eV on W)", "starting_structure": "a calculated one from the Open Quantum Materials Database"}, "values": {"refractive_index_at_long_wavelengths": 2.11, "electronic_permittivity": 4.45, "refractive_index_at_589_nm": 2.17, "refractive_index_at_589_nm_by_polarisation": {"nearly perpendicular to the ab plane": 2.14, "at 6° from a": 2.18, "along b": 2.2}, "birefringence_at_long_wavelengths": 0.051, "birefringence_at_589_nm": 0.061, "abbe_number": 25, "onset_of_direct_absorption_at_1_per_μm_eV": 4.45, "onset_above_band_gap_eV": 0.08, "onset_of_direct_absorption_at_10_per_μm_eV": 4.7, "direct_absorption_at_589_nm_per_μm": 0, "efficiency_of_an_ideal_solar_cell_0.5_μm_thick_by_direct_absorption_percent": 0.0}, "ground_state": {"method": "r²SCAN+U", "program": "our DFT code", "energy_above_hull_meV_per_atom": 2, "magnetic_order_without_4f_moments": "antiferromagnetic"}, "notes_on_the_results": {"notes": ["Every transition is moved up by 0.90 eV, which makes the least direct gap 4.40 eV, as in HSE06. The band gap in HSE06 is 4.37 eV, and without phonons nothing is absorbed between the two.", "The transition across r²SCAN+U's least direct gap is weak: its Kane energy 2|p|²/m is 0.04 eV, as a mean over polarisations. That is summed over the 2 transitions within about 0.03 eV of the lowest. The first transition at that point whose mean Kane energy is 1 eV or more lies 1.04 eV higher.", "The polarisations' onsets lie close together: their spread, from where one reaches 1 per μm to where all do, is 0.07 eV.", "Up to 11 eV, the mean ε₂, smoothed, has a peak of 6.1 at 6.1 eV.", "In a magnet one shift for all transitions is crude, and those within an ion's own shell, which colour many such crystals, are missing. If p, d or f levels of W form a band edge, spin–orbit coupling mixes them, which can brighten a weak or forbidden transition, though not one that parity forbids. The 4f electrons of Dy are held in the core, so every transition from or to them is missing, and the real crystal can absorb light below these onsets.", "The remaining notes are on the crystal's structure and ground state.", "The ground state's band edges weren't searched for again with spin–orbit coupling, so its gap with that may be too wide."]}, "run_times": {"this_property": ["Our DFT code, HSE06 single point with band energies (40 atoms, 12 k-points, bands at 6 k-points, spin-polarised): 30 min on 16 vCPUs (AMD EPYC).", "Our DFT code, r²SCAN+U single point with independent-particle optics, 2 runs (40 atoms, 96 k-points, spin-polarised): 6.3 min (1 k-point for the optics, 124 empty bands) and 1.9 h (165 empty bands) on 16 vCPUs (AMD EPYC).", "Together these used 41 vCPU-hours."]}}